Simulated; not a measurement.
{"formula": "SrCa2Sn3Te6", "space_group": "C2/m", "property": "band gap", "method": {"name": "HSE06, without phonons or spin–orbit coupling, but for the values that name the coupling", "program": "dft", "known_error": "In our tests on 150 semiconductors to which it gave 1 to 4 eV, HSE06 missed the measured gap by 0.3 eV on average, and was up to about 1 eV too narrow in ionic ones."}, "notes": ["The change that spin–orbit coupling makes to the gap is from HSE06 made self-consistent with it.", "In our tests on 16 gaps under 4 eV, HSE06 with the coupling was 0.2 eV narrower than measured on average, and it can be 1 eV narrower in an ionic crystal.", "Coordinates of k are in the reciprocal axes of the conventional cell."], "structure": {"cell": {"a": 19.835, "b": 4.532, "c": 9.125, "beta": 103.71}, "sites": [["Sr", "2a", 0, 0, 0], ["Ca", "4i", 0.3321, 0, 0.6644], ["Sn", "2c", 0, 0, 0.5], ["Sn", "4i", 0.3328, 0, 0.168], ["Te", "4i", 0.1669, 0, 0.5839], ["Te", "4i", 0.1708, 0, 0.088], ["Te", "4i", 0.4974, 0, 0.7406]], "relaxed_in": "r²SCAN+rVV10", "starting_structure": "a calculated one from the Alexandria database"}, "values": {"band_gap_eV": 1.56, "gap_type": "direct", "valence_top_at": "zone-boundary point k = (1, 0, −0.5)", "conduction_bottom_at": "zone-boundary point k = (1, 0, −0.5)", "least_direct_gap_eV": 1.56, "band_gap_with_spin_orbit_eV": 1.37, "least_direct_gap_with_spin_orbit_eV": 1.37}, "ground_state": {"method": "r²SCAN+rVV10", "program": "dft", "energy_above_hull_meV_per_atom": 58, "band_gap_eV": 1.36, "band_gap_with_spin_orbit_eV": 1.15, "magnetic_order": "none"}, "run_times": {"this_property": ["HSE06 single point with band energies (12 atoms, 36 k-points, bands at 5 k-points): 49 s on 16 vCPUs (AMD EPYC).", "HSE06 single point (12 atoms, 10 k-points): 12 s on 16 vCPUs (AMD EPYC).", "HSE06+SOC single point (12 atoms, 10 k-points): 59 s on 16 vCPUs (AMD EPYC).", "Together these used 32 vCPU-minutes."]}}